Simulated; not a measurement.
{"property": "migration barrier of a dopant or an impurity", "host": "Al2O3", "host_structure": "corundum", "guest": "C", "defect": "interstitial C", "charge": -2, "unpaired_electrons": 0, "choice_of_charge": "A rough first look in r²SCAN tried the charges +4, +2, 0 and −2. This one was taken as the lowest of those over part of the gap. It needn't be the stable one at a given Fermi level.", "definition": "The highest point of the lowest path that was found on which the guest can travel without end in at least one direction, counted from the defect's lowest form (a form is a relaxed local minimum), at a fixed charge and spin. As for diffusion in equilibrium, the path needn't pass through that form, though a guest that starts there has to get out of it first. The guest may take a host atom's site while that atom stays beside it (within 3.3 Å for the lowest form, unless the path has a lower one, and about 4.7 Å on the way, or 0.3 Å more in the larger cell). It leaves out the energy to form the defect, and any trapping at others.", "method": "Plane-wave PAW DFT in our DFT code, on the host's r²SCAN lattice, with the supercell fixed and all atoms free. Forms were relaxed from many starts and joined by climbing-image elastic bands, in r²SCAN at 420 eV, in 80 sites with one mean-value k-point. The search then went on from its low forms and hops in 270 sites with the Γ point. In all it took 128 relaxations and 90 bands in r²SCAN. r²SCAN's barrier is from single points on the deciding structures, at 520 eV with one mean-value k-point. HSE06's adds to each of those the change from r²SCAN to HSE06 in the 80-site cell, where both relaxed the forms and the bands. HSE06 had no search of its own. The barrier has no spin polarisation. Single points at 420 eV, with the searches' k-points, then tested the lowest form and the highest saddle against r²SCAN's triplet and, if that lay under 2.5 eV above, against a start with opposite spins. Warnings about magnetism can come from those. A charged cell has a uniform background, and no correction, which would nearly cancel in a barrier. There is no zero-point, thermal, spin–orbit or added dispersion term.", "known_errors": "Against measured barriers of interstitials, r²SCAN missed 13 in covalent semiconductors, mostly silicon, by 0.11 eV on average (at worst 0.75 too low); 5 of H, Li and He in TiO₂, SnO₂ and In₂O₃ by 0.42 eV on average (at worst 1.15 too low); and 10 loosely measured ones, most in nitrides, by 0.43 eV on average (at worst 1.15 too low). HSE06 did about as well. None was of a halogen or in HfO₂, ZrO₂ or Al₂O₃, and a measured barrier can include trapping or be along a harder direction. The search can miss a lower form or path. A second one, with other random starts and twice the effort, moved 3 of 97 barriers by over 0.1 eV. VASP, on the same structures, came within 0.02 eV of 18 r²SCAN barriers of closed-shell defects in hosts with a gap, on average, and 0.11 at worst.", "migration_barrier_eV": {"r2SCAN": 2.14, "HSE06": 2.08}, "r2SCAN_barrier_is_for_travel": "in all three dimensions", "directions": {"about": "These are r²SCAN's as relaxed, and those by extent count from form A. Directions and planes are in the conventional cell, and stand for their equivalents, which together may span more dimensions than one path does. All but the lowest had a lighter search, and so are upper bounds.", "r2SCAN_barriers_by_extent_of_travel_eV": {"in all three dimensions": 2.14}}, "path": {"about": "Structures and energies here are r²SCAN's as relaxed, before the final single points, and energies count from form A. A letter stands for all of a form's copies by symmetry, and a hop may be taken either way. Up to five of the lowest forms are listed, with those on the path. Other atoms than those named may lie well off their sites.", "forms": {"A": {"r2SCAN_energy_eV": 0.0, "is": "C on a site of O, with a displaced O atom 1.5 Å from it. Nearest to the guest are 1 O at 1.51 Å and 4 Al at 1.88 to 1.99 Å."}, "B": {"r2SCAN_energy_eV": 0.43, "is": "C 0.3 Å from a site of O, with a displaced O atom 1.5 Å from it. Nearest to the guest are 1 O at 1.46 Å and 4 Al at 1.88 to 1.99 Å."}, "C": {"r2SCAN_energy_eV": 1.39, "is": "C 0.8 Å from a site of O. Nearest to the guest are 1 O at 1.44 Å and 3 Al at 1.81 to 1.91 Å."}}, "hops": [{"hop": 1, "between": ["A", "A"], "largest_moves": "O by 2.8 Å", "r2SCAN_energies_along_it_eV": [0.0, 0.44, 1.11, 1.47, 1.84, 2.14, 1.2, 0.34, 0.0], "is_the_highest": true}, {"hop": 2, "between": ["C", "A"], "largest_moves": "O by 1.7 Å and C by 0.8 Å", "r2SCAN_energies_along_it_eV": [1.39, 1.63, 0.87, 0.85, 0.24, 0.0]}, {"hop": 3, "between": ["C", "B"], "largest_moves": "C by 1.9 Å, Al by 1.5 Å and Al by 1.2 Å", "r2SCAN_energies_along_it_eV": [1.39, 1.72, 1.71, 1.93, 1.38, 0.83, 0.54, 0.43]}, {"hop": 4, "between": ["A", "B"], "largest_moves": "Al by 1.4 Å", "r2SCAN_energies_along_it_eV": [0.0, 0.26, 0.87, 0.55, 0.43]}], "a_sequence_of_hops_that_repeats": [1, 2, 3, 4], "at_the_highest_saddle": "Nearest to the guest are 1 O at 1.44 Å and 3 Al at 1.84 to 1.93 Å."}, "r2SCAN_as_relaxed_by_sites_in_the_supercell_eV": {"80": 2.15, "270": 2.14, "80, for the larger cell's form and saddle": 2.15}, "structures": {"about": "The cells are the host's r²SCAN ones. The atoms are those within 4.5 Å of the guest, in Å from it, as r²SCAN relaxed them. The saddle needn't lie beside the lowest form.", "space_group": "R-3c (167)", "conventional_cell_ang": [[4.759, 0.0, 0.0], [-2.379, 4.121, 0.0], [0.0, 0.0, 12.995]], "supercell_ang": [[-7.138, -12.364, 0.0], [-7.138, 12.364, 0.0], [0.0, -8.242, -12.995]], "lowest_form": ["C 0.00 0.00 0.00", "O 0.73 1.10 -0.74", "Al -1.71 0.13 -0.76", "Al 0.70 -1.32 -1.26", "Al 0.83 -1.15 1.36", "Al 0.80 1.57 0.94", "O 0.05 -2.62 0.08", "O 2.33 -1.28 0.09", "O -0.92 -1.19 -2.20", "O -0.86 -1.37 2.25", "O 1.57 0.27 2.33", "O -1.07 1.43 -2.20", "O -0.68 1.56 2.33", "O 1.81 -0.12 -2.25", "O -2.59 -1.29 0.08", "O -2.40 1.67 0.08", "Al 0.75 1.38 -2.54", "O -0.22 3.04 0.20", "O 2.68 1.65 0.22", "Al -1.57 -2.61 0.91", "Al 3.14 0.11 -0.75", "Al -1.57 0.13 3.07", "Al -1.63 2.89 -1.21", "Al -1.61 2.89 1.43", "O -3.12 0.09 -2.08", "Al -1.61 0.10 -3.43", "O 1.51 -2.79 -2.09", "O 1.71 -2.60 2.25", "O 1.53 2.79 2.28", "O 1.54 3.00 -2.05", "O -3.24 0.24 2.25", "Al 0.80 1.50 3.59", "Al 0.79 -4.04 -0.76", "Al 3.17 -2.63 0.94", "O 0.05 0.21 -4.24", "Al -1.62 -2.66 -2.95", "Al -4.00 1.51 0.94", "Al -4.01 -1.28 -1.24", "Al 0.78 4.26 -0.73", "Al -3.97 -1.26 1.41", "O -0.14 0.12 4.43", "Al 3.19 2.87 -1.17", "Al 3.19 0.13 3.12"], "highest_saddle": ["C 0.00 0.00 0.00", "O -0.63 -1.17 -0.58", "Al 1.05 0.77 -1.30", "Al 0.78 0.83 1.46", "Al -1.58 -0.67 0.88", "Al -1.24 1.77 -0.59", "O 0.28 2.29 0.14", "Al 0.87 -2.05 -0.81", "O -0.78 0.88 -2.24", "O 2.48 0.83 0.03", "O -0.82 0.72 2.42", "O -2.58 0.71 0.08", "O 1.59 -0.79 -2.15", "O 1.80 -0.59 2.26", "O -0.80 -1.88 2.20", "O 2.49 -2.11 0.06", "Al -1.49 -0.67 -2.90", "O -2.45 -2.26 0.17", "Al 3.20 -0.58 0.90", "O -0.69 -2.27 -2.47", "O -0.07 -3.46 0.03", "O 1.84 2.16 -2.14", "O 1.61 2.27 2.30", "Al 0.84 -1.97 3.05", "O -3.00 -0.62 2.25", "Al 0.93 3.63 0.97", "O -3.18 -0.77 -2.10", "Al -1.53 -0.57 3.56", "Al -1.54 -3.39 -1.29", "Al -1.54 -3.39 1.37", "Al 3.30 2.19 -0.77", "O -0.76 3.38 -2.14", "Al -1.55 2.18 3.12", "Al 0.83 -2.05 -3.49", "Al -3.90 0.76 -1.28", "O -2.20 3.55 0.09", "O 1.60 -3.30 -2.11", "Al -3.93 0.74 1.39", "O -3.03 2.09 -2.15", "Al -1.54 2.11 -3.38", "O -0.59 3.55 2.31", "O -0.06 -0.64 -4.31", "O 1.58 -3.48 2.22", "Al 3.24 -0.65 -2.96", "O 0.12 -0.74 4.41", "O 2.57 3.67 0.08", "O -3.19 2.23 2.25"]}, "warnings_in_any_run_including_those_set_aside": {"cutoff_below_recommended": "The cutoff of 420 eV is below the recommended 500 eV.", "neb_end_point": "The first end point is at least 0.838 eV higher than another geometry on the same side of the energy maximum, so the barrier from this end point is underestimated.", "barrier_in_doubt": "The path is highest at an end point, so it has no barrier, to the accuracy of force_tolerance."}, "run_times": ["a first look at one charge, with several r²SCAN relaxations side by side, in our DFT code (81 atoms): 189 s on 16 vCPUs (AMD EPYC).", "a stretch of the search, which is many r²SCAN relaxations and elastic bands, in our DFT code, 2 runs (81 to 271 atoms): 4,259 to 5,313 s each on 16 vCPUs (AMD EPYC).", "r²SCAN single point, in our DFT code, 2 runs (81 atoms): 10 to 11 s each on 16 vCPUs (AMD EPYC).", "r²SCAN single point, at the higher cutoff and on the finer mesh, in our DFT code, 4 runs (271 atoms): 39 to 65 s each on 16 vCPUs (AMD EPYC).", "relaxations in r²SCAN and then in HSE06, in our DFT code (81 atoms): 39 s on 16 vCPUs (AMD EPYC).", "elastic bands in r²SCAN and then in HSE06, with their ends' relaxations, in our DFT code, 3 runs (81 atoms): 173 to 256 s each on 16 vCPUs (AMD EPYC).", "HSE06 single point, in our DFT code (81 atoms): 23 s on 16 vCPUs (AMD EPYC).", "r²SCAN single points that test a closed shell against spin-polarised states, in our DFT code, 3 runs (81 to 271 atoms): 33 to 96 s each on 16 vCPUs (AMD EPYC)."]}